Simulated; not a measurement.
{"formula": "CoSnO3", "space_group": "R3c", "property": "surface energy and band edges", "of": {"face": "(1 1 -2 0)", "termination": "O, with O at 0.21 Å and O at 0.30 Å beneath it as cut"}, "method": {"name": "r²SCAN+U (U = 2.3 eV on Co) on a slab, with HSE06 for the band edges that are marked so", "program": "dft", "known_error": "Magnets with a gap are untested, and on ten faces of other crystals ionisation energies were on average 0.8 eV too low in r²SCAN and 0.4 eV off in HSE06, and up to 1.7 and 1.1 too low. No slab in those tests had a U."}, "notes": ["The slab was started in the crystal's magnetic order, and no other was tried at the face.", "The band edges are the crystal's own, and leave out the face's states in the gap.", "The moments are sizes, for each element's outermost atoms, however deep those lie. Each is within a sphere whose radius is about 0.4 of its atom's shortest bond, so a change in that bond at the face changes the value by that alone.", "The cut breaks 9.4 Co–O (2.04 to 2.24 Å) and 9.4 Sn–O (2.04 to 2.12 Å) bonds per nm², for the two new faces together.", "The slab is bare and stoichiometric. A learned potential (PET-OMat) chose its cut and starting positions, from which r²SCAN+U relaxed it, with its middle held. A reconstruction may have been missed.", "The values leave out spin–orbit coupling.", "The remaining notes are on the crystal's structure and ground state.", "In our tests on oxides, the gap in r²SCAN with a U missed measured ones by 0.5 eV on average, and was about as often too wide as too narrow.", "r²SCAN+U can choose the wrong magnetic order, or give one to a crystal that really has none."], "caution": "Some of these results are doubtful; see the notes after them.", "structure": {"cell": {"a": 5.285, "c": 13.996}, "sites": [["Co", "6a", 0, 0, 0], ["Sn", "6a", 0, 0, 0.2128], ["O", "18b", 0.0382, 0.3601, 0.2796]], "relaxed_in": "r²SCAN+U (U = 2.3 eV on Co)", "starting_structure": "a calculated one from the Alexandria database", "slab": {"atoms": 60, "thickness_A": 15.9, "surface_cell": {"a": 5.57, "b": 7.68, "gamma": 85.8}}}, "values": {"surface_energy_J_per_m2": 1.66, "ionisation_energy_eV": 7.06, "electron_affinity_eV": 5.5, "ionisation_energy_hse06_eV": 7.56, "electron_affinity_hse06_eV": 5.26, "gap_at_face_eV": 0.91, "filled_surface_states_above_valence_top_eV": 0.55, "empty_surface_states_below_conduction_bottom_eV": 0.11, "tensile_surface_stress_averaged_over_directions_N_per_m": 1.5, "outer_atoms_move_out_from_slab_middle_A": {"O": -0.02}, "moment_within_spheres_of_topmost_atoms_μB": {"Co": 2.51}, "their_moment_within_spheres_in_the_crystal_μB": {"Co": 2.57}}, "ground_state": {"method": "r²SCAN+U", "program": "dft", "energy_above_hull_meV_per_atom": 11, "magnetic_order": "antiferromagnetic"}, "notes_on_the_results": {"notes": ["Those differ slightly, which adds to the error of any difference between the runs, and can by itself fail a check.", "In HSE06 the crystal and the slab may have their open shells in different states, so its band edges are less sure.", "In the slab's middle, the orbitals that have a U started from the crystal's own filling. Near its faces they went on from a thinner slab's, which had started from that too. The free atoms were slightly shaken. Some or all of the outer Co ions ended in another filling than the crystal's. The outer ions' other fillings weren't searched, and one may lie lower."]}, "run_times": {"this_property": ["The learned potential PET-OMat, first guess at the structure, which DFT may not use (10 atoms): 8 s on 4 vCPUs (AMD EPYC).", "The learned potential PET-OMat, screening and relaxations of candidate slabs, 4 runs (at most 96 atoms): from 63 s (1 face) to 2.4 min (13 faces) on 16 vCPUs, summing to 6.1 min.", "r²SCAN+U single point (50 atoms, 16 k-points, spin-polarised, cell with vacuum): 18 min on 16 vCPUs (Intel Xeon).", "r²SCAN+U single point (50 atoms, 121 k-points, spin-polarised, cell with vacuum): 71 min on 32 vCPUs (Intel Xeon).", "r²SCAN+U single point, 5 runs (spin-polarised): from 22 s (10 atoms, 96 k-points) to 79 s (20 atoms, 72 k-points) on 4 vCPUs (Intel Xeon), summing to 3.7 min.", "r²SCAN+U single point, 22 runs (spin-polarised): from 28 s (30 atoms, 16 k-points, cell with vacuum) to 18 min (50 atoms, 110 k-points, cell with vacuum) on 16 vCPUs, summing to 2.0 h.", "r²SCAN+U single point (100 atoms, 66 k-points, spin-polarised, cell with vacuum): 31 min on 32 vCPUs (Intel Xeon).", "r²SCAN+U relaxation in a fixed cell, with its SCF unconverged (30 atoms, 16 k-points, spin-polarised, cell with vacuum): 7.2 min on 16 vCPUs (Intel Xeon).", "r²SCAN+U relaxation in a fixed cell (30 atoms, 16 k-points, spin-polarised, cell with vacuum, 11 steps): 56 min on 16 vCPUs (Intel Xeon).", "r²SCAN+U relaxation in a fixed cell, 18 runs (spin-polarised): from 19 s (10 atoms, 96 k-points, 5 steps) to 14 min (50 atoms, 49 k-points, cell with vacuum, 6 steps) on 16 vCPUs, summing to 74 min.", "r²SCAN+U single point with band energies, 2 runs (spin-polarised, cell with vacuum): 4.4 min (60 atoms, 24 k-points, bands at 29 k-points) and 11 min (50 atoms, 121 k-points, bands at 38 k-points) on 16 vCPUs (Intel Xeon).", "r²SCAN+U single point with band energies (10 atoms, 4×4×4 k-mesh, bands at 1 k-point, spin-polarised): 20 s on 4 vCPUs (Intel Xeon).", "HSE06 single point with band energies (10 atoms, 4×4×4 k-mesh, bands at 1 k-point, spin-polarised): 38 s on 16 vCPUs (AMD EPYC).", "HSE06 single point, with its SCF unconverged, 2 runs (spin-polarised, cell with vacuum): 14 min (30 atoms, 16 k-points) and 28 min (60 atoms, 12 k-points) on 16 vCPUs (Intel Xeon).", "HSE06 single point, 3 runs (spin-polarised, cell with vacuum): from 82 min (40 atoms, 9 k-points) to 2.6 h (30 atoms, 16 k-points) on 16 vCPUs (Intel Xeon), summing to 6.3 h.", "HSE06 single point, unfinished (60 atoms, 12 k-points, spin-polarised, cell with vacuum): 6.7 h on 16 vCPUs (AMD EPYC).", "Together these used 354 vCPU-hours.", "These runs were for 5 cuts of its faces together."]}}